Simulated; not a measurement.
{"formula": "Pu3TeBr7", "space_group": "P3m1", "property": "magnetic ground state among collinear orders", "method": {"name": "r²SCAN+rVV10", "program": "dft", "known_error": "On compounds of Ce, Yb and the actinides in our tests, it told rightly whether a magnet has a net moment or is an antiferromagnet in 29 of 41, and gave moments to 30 of 43 that have no magnetic order."}, "notes": ["The moments are spins alone, and a site's is that within a sphere whose radius is about 0.4 of its atom's shortest bond.", "A label such as Br1 counts that element's sites, in the structure's order.", "The values with spin–orbit coupling rest on a further run, with no atom moved and the spins started along c. All the others leave it out. A small change in an actinide's spin doesn't show that the coupling matters little.", "A partly filled 5f shell has several states in r²SCAN, and a calculation can end in one that is up to 0.1 eV per atom above the lowest, with another gap and another ranking of the magnetic orders.", "The moments on plutonium are the spins alone, without the orbital moment, which opposes the spin and is usually as large or larger. The real moments on plutonium, and their order, may be quite different, or they may vanish. With five 5f electrons plutonium's real moment is about 1 μB at most, and with six it is zero, so a larger spin here doesn't mean a larger real moment.", "r²SCAN puts the filled 5f levels of plutonium too high and the empty ones too low, so the real gap may be much wider than r²SCAN's, as it was by 1.5 to 2 eV in our tests of three dioxides.", "With spin–orbit coupling a gap in r²SCAN+rVV10 is usually too narrow, so it needn't be nearer the real one than the gap without."], "caution": "Some of these results are doubtful; see the notes after them.", "values": {"magnetic_order": "ferromagnetic", "kind_of_order_is_decided_in_this_method": false, "net_moment_μB_per_formula_unit": 15.0, "magnetisation_T": 0.43, "site_moments_μB": {"Pu": 4.82, "Te": -0.12, "Br1": -0.04, "Br2": -0.04, "Br3": -0.04}, "with_spin_orbit": {"sizes_of_spin_moments_μB": {"Pu": 4.66}, "net_spin_moment_μB_per_formula_unit": 14.58}, "without_it_on_the_same_k_points": {"sizes_of_spin_moments_μB": {"Pu": 4.83}, "net_spin_moment_μB_per_formula_unit": 15.0}, "list_of_orders": [{"order": "spins opposed in none of the Pu–Pu pairs at 4.23 Å, none at 4.36 Å and all at 6.41 Å", "energy_meV_per_magnetic_atom": 0.0}, {"order": "parallel spins", "energy_meV_per_magnetic_atom": 0}, {"order": "spins opposed in 2/3 of the Pu–Pu pairs at 4.23 Å, none at 4.36 Å and all at 6.41 Å", "energy_meV_per_magnetic_atom": 5.4}, {"order": "spins opposed in 2/3 of the Pu–Pu pairs at 4.23 Å, none at 4.36 Å and none at 6.41 Å", "energy_meV_per_magnetic_atom": 5.5}]}, "structure": {"cell": {"a": 8.585, "c": 6.415}, "sites": [["Pu", "3d", 0.1642, 0.8358, 0], ["Te", "1a", 0, 0, 0.2818], ["Br", "1b", "1/3", "2/3", 0.7416], ["Br", "3d", 0.4906, 0.5094, 0.2406], ["Br", "3d", 0.8358, 0.1642, 0.7625]], "relaxed_in": "r²SCAN+rVV10", "starting_structure": "a calculated one from the Alexandria database"}, "ground_state": {"method": "r²SCAN+rVV10", "program": "dft", "energy_above_hull_meV_per_atom": 79}, "notes_on_the_results": {"notes": ["By their coarse meshes of k-points, the list's energies can be several meV off.", "The magnetic order is undecided, since the lowest states are too close to rank with confidence. One of them has opposed spins and no net moment, and the values are for another.", "This is the lowest state found from 13 collinear starts. The list's distances and energies, per Pu, are from rougher runs with fewer k-points, on the structure relaxed from parallel spins. With the full k-points, and relaxed only where that promised a gain, the best other state lies within 0.1 meV per Pu of it. The gap depends on the order: in r²SCAN+rVV10 and on the same k-points, another state, with opposed spins and no net moment, has a gap that is 0.06 eV wider. The list leaves out further states, from +7.0 up."]}}